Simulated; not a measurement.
{"formula": "HgBeS2", "space_group": "I-42d", "property": "Seebeck coefficient against doping and temperature", "of": {"carriers": "holes"}, "method": {"name": "Boltzmann equation at a constant relaxation time, on r²SCAN's bands with spin–orbit coupling", "program": "The DFT code and BoltzTraP2 26.3.1", "known_error": "In our only tests with gaps over 1 eV in r²SCAN, on three oxides and TiCoSb, whose gaps reach 2.2 eV, it fell short of all 14 measured coefficients, typically by a third."}, "notes": ["BoltzTraP2 interpolated the bands from 161 k-points that symmetry leaves distinct, and misses further points near the edges by about 2 meV.", "Each mass is that of one parabolic band with as many holes and the same conductivity or Seebeck coefficient.", "The values without an axis are for grains of all orientations side by side.", "While one sign of carrier conducts, the coefficient depends on how the relaxation time changes with energy, and not on its length. The second set of values has scattering in proportion to the density of states, which in doped crystals missed measurements by more, nearly always falling short, and sometimes had the wrong sign.", "Doping only moves the Fermi level in the static crystal's bands, which is crude at 10²¹ per cm³. Phonon drag and polarons are left out, and whether the crystal can be so doped or so heated isn't calculated.", "The remaining notes are on the crystal's structure and ground state.", "The gap in r²SCAN is typically 20 to 30% too narrow, by our tests."], "values": {"net_doping_per_cm3": [1e+18, 1e+19, 1e+20, 1e+21], "seebeck_coefficient_microvolt_per_K": {"300 K": [533, 342, 184, 83], "600 K": [686, 489, 300, 144], "900 K": [757, 559, 364, 183]}, "seebeck_coefficient_with_scattering_by_density_of_states_microvolt_per_K": {"300 K": [409, 220, 79, 20], "600 K": [553, 357, 176, 56], "900 K": [640, 442, 251, 96]}, "seebeck_coefficient_by_axis_microvolt_per_K": {"a": {"300 K": [551, 358, 191, 84], "600 K": [694, 496, 306, 147], "900 K": [762, 564, 368, 187]}, "c": {"300 K": [506, 316, 171, 81], "600 K": [673, 476, 290, 137], "900 K": [747, 549, 354, 176]}}, "conductivity_over_relaxation_time_1e18_per_ohm_m_s": {"300 K": [0.031, 0.31, 2.8, 23], "600 K": [0.025, 0.25, 2.4, 21], "900 K": [0.02, 0.2, 2.0, 18]}, "conductivity_over_relaxation_time_by_axis_1e18_per_ohm_m_s": {"a": {"300 K": [0.028, 0.28, 2.8, 23], "600 K": [0.025, 0.24, 2.4, 21], "900 K": [0.021, 0.21, 2.0, 18]}, "c": {"300 K": [0.038, 0.36, 3.0, 23], "600 K": [0.025, 0.25, 2.4, 20], "900 K": [0.02, 0.2, 1.9, 17]}}, "fermi_level_below_the_valence_band_top_eV": {"300 K": [-0.08, -0.02, 0.05, 0.18], "600 K": [-0.25, -0.13, -0.01, 0.15], "900 K": [-0.46, -0.28, -0.1, 0.11]}, "conductivity_mass_in_electron_masses": {"300 K": [0.9, 0.92, 1.0, 1.2], "600 K": [1.1, 1.1, 1.2, 1.4], "900 K": [1.4, 1.4, 1.4, 1.6]}, "seebeck_mass_in_electron_masses": {"300 K": [1.4, 1.4, 1.8, 2.9], "600 K": [2.2, 2.2, 2.4, 2.9], "900 K": [2.6, 2.6, 2.6, 2.8]}, "highest_power_factor_over_relaxation_time_1e10_W_per_m_K2_s": {"300 K": 16, "600 K": 43, "900 K": 60}, "doping_at_that_power_factor_per_cm3": {"300 K": 1e+21, "600 K": 1e+21, "900 K": 1e+21}, "seebeck_coefficient_at_that_power_factor_microvolt_per_K": {"300 K": 83, "600 K": 144, "900 K": 183}, "with_a_coefficient_of_at_least_100_microvolt_per_K": {"highest_power_factor_over_relaxation_time_1e10_W_per_m_K2_s": {"300 K": 15}, "doping_at_that_power_factor_per_cm3": {"300 K": 6e+20}, "seebeck_coefficient_at_that_power_factor_microvolt_per_K": {"300 K": 101}}, "gap_of_these_bands_eV": 1.88}, "structure": {"cell": {"a": 5.481, "c": 10.228}, "sites": [["Hg", "4a", 0, 0, 0], ["Be", "4b", 0, 0, 0.5], ["S", "8d", 0.3182, 0.25, 0.125]], "relaxed_in": "r²SCAN", "starting_structure": "a calculated one from the Alexandria database"}, "ground_state": {"method": "r²SCAN", "program": "dft", "energy_above_hull_meV_per_atom": 45, "magnetic_order": "none"}, "notes_on_the_results": {"notes": ["The bands have a gap of 1.88 eV, against a gap of 1.89 eV without spin–orbit coupling.", "Within 0.3 eV of their top, the valence bands have maxima at Γ (one valley), at Γ (one valley, 0.15 eV lower) and at Γ (one valley, 0.18 eV lower).", "The highest power factor is sought among the dopings of 10¹⁷ to 10²¹ per cm³ that give the coefficient the carriers' own sign, and leave the Fermi level within 0.5 eV of the gap. At 300, 600 and 900 K it is still rising at one of those limits. At 300 K its coefficient is under 100 μV/K in size, so the carriers' own conduction of heat would leave a poor thermoelectric."]}, "run_times": {"this_property": ["r²SCAN+SOC single point with band energies, 3 runs (8 atoms, 75 k-points): from 9 s (bands at 30 k-points) to 16 s (bands at 81 k-points) on 16 vCPUs (AMD EPYC), summing to 40 s.", "BoltzTraP2, band interpolation and Boltzmann transport (8 atoms, 12 bands, 161 irreducible k-points): 7 s on 4 vCPUs (AMD EPYC).", "BoltzTraP2, band interpolation and search for valleys (8 atoms, 12 bands, 161 irreducible k-points): 4 s on 4 vCPUs (AMD EPYC).", "Together these used 11 vCPU-minutes."]}}